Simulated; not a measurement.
{"formula": "Ba2InNbO6", "space_group": "Fm-3m", "property": "surface energy and band edges", "of": {"face": "(1 1 0)", "termination": "2 O, with Ba2InNbO2 at 1.41 Å beneath it as cut"}, "method": {"name": "r²SCAN on a slab, with HSE06 for the band edges that are marked so", "program": "dft", "known_error": "In our tests on ten faces, ionisation energies were on average 0.4 eV off in HSE06 and 0.8 in r²SCAN, and up to 1.1 and 1.7 too low (MgO), and seven faces' affinities 0.3 and 0.4 eV off on average, and up to 0.9 and 1.2; the surface energy is untested."}, "notes": ["The band edges are the crystal's own, and leave out the face's states in the gap.", "The cut parts a slightly buckled plane of atoms, and a face that ends in the whole plane can have very different values.", "The cut breaks 24.6 Ba–O (2.94 Å) and 8.2 In–O (2.16 Å) bonds per nm², for the two new faces together.", "The slab is bare and stoichiometric. A learned potential (PET-OMat) chose its cut and starting positions, from which r²SCAN relaxed it, with its middle held. A reconstruction may have been missed.", "The remaining notes are on the crystal's structure and ground state.", "In a wide-gap oxide of Ti, V, Nb, Ta, Mo or W, the gap in r²SCAN is typically 0 to 15% below the measured edge of absorption, by our tests."], "values": {"surface_energy_J_per_m2": 1.37, "ionisation_energy_eV": 6.3, "electron_affinity_eV": 2.26, "ionisation_energy_hse06_eV": 7.0, "electron_affinity_hse06_eV": 1.88, "gap_at_face_eV": 2.08, "filled_surface_states_above_valence_top_eV": 0.44, "empty_surface_states_below_conduction_bottom_eV": 1.53, "tensile_surface_stress_averaged_over_directions_N_per_m": -0.1, "outer_atoms_move_out_from_slab_middle_A": {"O": -0.13}}, "structure": {"cell": {"a": 8.307}, "sites": [["Ba", "8c", 0.25, 0.25, 0.25], ["In", "4a", 0, 0, 0], ["Nb", "4b", 0.5, 0.5, 0.5], ["O", "24e", 0.2603, 0, 0]], "relaxed_in": "r²SCAN", "starting_structure": "a calculated one from the Materials Project", "slab": {"atoms": 60, "thickness_A": 17.6, "surface_cell": {"a": 5.87, "b": 8.31, "gamma": 90.0}}}, "ground_state": {"method": "r²SCAN", "program": "dft", "energy_above_hull_meV_per_atom": 0, "magnetic_order": "none"}, "run_times": {"this_property": ["The learned potential PET-OMat, first guess at the structure, which DFT may not use (10 atoms): 11 s on 4 vCPUs (AMD EPYC).", "The learned potential PET-OMat, screening and relaxations of candidate slabs, 3 runs (at most 128 atoms): from 1.7 min (1 face) to 6.3 min (8 faces) on 16 vCPUs (AMD EPYC), summing to 9.8 min.", "r²SCAN single point, 9 runs: from 9 s (10 atoms, 108 k-points) to 72 s (40 atoms, 6 k-points, cell with vacuum) on 4 vCPUs, summing to 5.1 min.", "r²SCAN single point, 4 runs (cell with vacuum): from 17 s (60 atoms, 6 k-points) to 64 s (100 atoms, 8 k-points) on 16 vCPUs (AMD EPYC), summing to 2.2 min.", "r²SCAN relaxation in a fixed cell, 6 runs (cell with vacuum): from 15 s (30 atoms, 9 k-points, 5 steps) to 58 s (100 atoms, 6 k-points, 7 steps) on 16 vCPUs (AMD EPYC), summing to 3.1 min.", "r²SCAN single point with band energies, 3 runs (cell with vacuum): from 30 s (50 atoms, 16 k-points, bands at 17 k-points) to 1.7 min (100 atoms, 8 k-points, bands at 18 k-points) on 16 vCPUs (AMD EPYC), summing to 3.2 min.", "r²SCAN single point with band energies (10 atoms, 4×4×4 k-mesh, bands at 1 k-point): 6 s on 4 vCPUs (AMD EPYC).", "HSE06 single point (10 atoms, 4×4×4 k-mesh): 7 s on 16 vCPUs (AMD EPYC).", "HSE06 single point, 3 runs (cell with vacuum): from 2.1 min (30 atoms, 9 k-points) to 26 min (60 atoms, 6 k-points) on 16 vCPUs (AMD EPYC), summing to 36 min.", "Together these used 15 vCPU-hours.", "These runs were for 3 cuts of its faces together."]}}